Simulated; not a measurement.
{"formula": "MgCu3", "space_group": "P6_3/mmc", "property": "electric field gradients and quadrupole couplings", "method": {"name": "r²SCAN", "program": "dft", "known_error": "In our tests on 74 crystals, 83 quadrupole couplings of various elements lay typically 10% from the measured ones, and within 25% four times in five, though small ones can be far off."}, "notes": ["The gradients are for atoms at rest. Vzz is the tensor's principal value of largest size. A coupling is the size of eQVzz/h, for the isotope's tabulated quadrupole moment Q (Stone, IAEA, INDC(NDS)-0833, 2021)."], "caution": "Some of these results are doubtful; see the notes after them.", "structure": {"cell": {"a": 5.291, "c": 4.284}, "sites": [["Mg", "2c", "1/3", "2/3", 0.25], ["Cu", "6h", 0.8402, 0.6804, 0.25]], "relaxed_in": "r²SCAN", "starting_structure": "a calculated one from the Alexandria database"}, "values": {"sites": {"Mg": {"Vzz_1e21_V_per_m2": 0.07, "asymmetry": 0.0, "isotope": "25Mg", "quadrupole_coupling_size_MHz": 0.33, "highest_NQR_line_MHz": 0.099}, "Cu": {"Vzz_1e21_V_per_m2": 1.09, "asymmetry": 0.38, "Vzz_axis": "at right angles to c (towards a neighbouring Mg)", "isotope": "63Cu", "quadrupole_coupling_size_MHz": 5.82, "highest_NQR_line_MHz": 2.98}}}, "ground_state": {"method": "r²SCAN", "program": "dft", "energy_above_hull_meV_per_atom": 57, "magnetic_order": "none"}, "notes_on_the_results": {"notes": ["At Cu, a coarser mesh of k-points changes the gradient by 9%.", "By Löwdin's projections, Cu's d orbitals hold 9.83 electrons, and dxy + dx²−y² − (dxz + dyz)/2 − dz² is 0.00, with z along the axis of Vzz. These counts move charge from anions to cations, so they compare only between sites with like neighbours, and to about 0.03 electron. A positive imbalance makes Vzz more positive, but uneven p orbitals, which aren't counted, often outweigh it.", "At Mg, a coarser mesh of k-points may change the gradient by up to a quarter, or by 0.04 × 10²¹ V/m² where it is small."]}, "run_times": {"this_property": ["r²SCAN single point with electric field gradients (8 atoms, 4,864 k-points): 15 s on 16 vCPUs (AMD EPYC).", "r²SCAN single point with electric field gradients (8 atoms, 2,160 k-points): 22 s on 4 vCPUs (AMD EPYC).", "r²SCAN single point (8 atoms, 1,200 k-points): 25 s on 4 vCPUs (AMD EPYC).", "Together these used 7.1 vCPU-minutes."]}}